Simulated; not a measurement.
{"formula": "CaMg4Rh", "space_group": "Pmma", "property": "Bader charges", "method": {"name": "r²SCAN, with Bader's analysis of the density", "program": "our DFT code", "known_error": "In our tests on over 100 crystals, our DFT code's and VASP's mean charges of an element differed by 0.01 e in the median, and by about 0.3 e at most, in perchlorates, where our DFT code's match a calculation with all the electrons."}, "notes": ["Sites are numbered by element in the order of the structure's list, and are given only where an element's atoms differ by 0.05 e or more.", "A Bader charge is not an oxidation state: in a salt it's usually smaller, and in an alloy it also counts how the atoms share the space.", "Our own script averages the atoms' charges, and gives any maximum of the density on a bond between two like atoms of a non-metal or metalloid to those atoms.", "Electrons between the atoms, as in an electride, count as an atom's unless the density has a maximum there."], "values": {"mean_charges_e": {"Ca": 1.28, "Mg": 0.82, "Rh": -4.57}, "charges_of_unlike_sites_e": {"Mg1": 1.26, "Mg2": 0.63, "Mg3": 0.7}, "mean_basin_volumes_Å3": {"Ca": 17.3, "Mg": 15.9, "Rh": 57.2}}, "structure": {"cell": {"a": 8.676, "b": 4.233, "c": 7.518}, "sites": [["Ca", "2e", 0.25, 0, 0.4074], ["Mg", "2a", 0, 0, 0], ["Mg", "2f", 0.25, 0.5, 0.0379], ["Mg", "4j", 0.0707, 0.5, 0.7005], ["Rh", "2e", 0.25, 0, 0.8023]], "relaxed_in": "r²SCAN", "starting_structure": "a calculated one from the Alexandria database"}, "ground_state": {"method": "r²SCAN", "program": "our DFT code", "energy_above_hull_meV_per_atom": 16, "magnetic_order": "none"}, "run_times": {"this_property": ["Our DFT code, r²SCAN single point with Bader charges (12 atoms, 320 k-points): 12 s on 16 vCPUs (AMD EPYC)."]}}